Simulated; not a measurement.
{"formula": "BaMoO4", "space_group": "I4_1/a", "property": "an insulator's gap by GW with its levels iterated, and r²SCAN's screening held", "method": {"name": "evGW₀, starting from the crystal as relaxed in r²SCAN", "program": "VASP 6.6.1; our DFT code", "as_run": ["evGW₀, by VASP on top of our DFT code's G₀W₀, on the structure that r²SCAN relaxed in our DFT code, without spin–orbit coupling or phonons. The levels in G are iterated, while the orbitals and the screening stay r²SCAN's."], "by_quantity": ["band gap, least direct gap: evGW₀"], "in_general": "The quasiparticle levels are put back into the Green's function until they reproduce themselves, while the orbitals and the screening stay r²SCAN's. That suits s and p semiconductors, and fails where r²SCAN's bands are poor. Spin–orbit coupling and phonons are left out. On nine simple solids it missed measured gaps, with phonons' effect removed, by 0.1 eV on average and 0.4 at worst. Our DFT code calculates the first step and VASP the further cycles. Our own scripts extrapolate the first step in plane waves and k-points, add the cycles' change, and interpolate onto denser bands."}, "notes": ["evGW₀, by VASP on top of our DFT code's G₀W₀, on the structure that r²SCAN relaxed in our DFT code, without spin–orbit coupling or phonons. The levels in G are iterated, while the orbitals and the screening stay r²SCAN's."], "caution": "Some of these results are doubtful; see the notes after them.", "values": {"band_gap_by_evGW₀_in_eV": 6.97, "least_direct_gap_by_evGW₀_in_eV": 6.97}, "structure": {"origin_choice": 2, "cell": {"a": 5.615, "c": 12.761}, "sites": [["Ba", "4a", 0, 0.25, 0.125], ["Mo", "4b", 0, 0.25, 0.625], ["O", "16f", 0.1209, 0.0177, 0.7025]], "relaxed_in": "r²SCAN", "starting_structure": "a measured one from the Crystallography Open Database"}, "notes_on_the_results": {"notes": ["Band gap by evGW₀: 6.97 eV, direct, at Γ. Other k-points, in another valley or along a flat band, lie so near an edge in energy that whether the gap is direct is too close to tell.", "Between the two edge states r²SCAN gives a gap of 4.51 eV, one step of GW from it gives 6.61 and evGW₀ gives 6.97.", "One step keeps only the share Z of the correction, 0.76 at the top and 0.80 at the bottom, and iterating the levels restores part of the rest.", "Convergence: the first step is our DFT code's, extrapolated in its k-mesh and basis, with a remainder that is fitted to higher cutoffs in small cells. What the cycles add to it is VASP's, on 16 k-points with the screening cut off at 100 eV. The numerical error is about ±0.09 eV, its largest part from the first step's extrapolations."], "on_the_method": {"caveats": ["The numerical error is about ±0.09 eV, its largest part from the first step's extrapolations."], "uncertainty_of_the_calculation": {"band gap": "0.09 eV"}}}, "run_times": {"this_calculation": ["Our DFT code, G₀W₀@r²SCAN quasiparticle energies with their ground state, 5 runs (12 atoms): from 55 s (4 k-points, 505 bands, 100 eV screening cutoff) to 10 min (32 k-points, 505 bands, 100 eV screening cutoff) on 4 vCPUs (Intel Xeon), summing to 25 min.", "Our DFT code, G₀W₀@r²SCAN quasiparticle energies with their ground state (12 atoms, 4 k-points, 1,963 bands, 260 eV screening cutoff): 4.9 min on 16 vCPUs (Intel Xeon)."]}}